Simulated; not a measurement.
{"conductor": "WC (WC type)", "space_group": "P-6m2 (187)", "shape": "a free-standing wire along [10-10]", "atoms_in_the_bare_cut's_repeat": "W8C8", "nominal_diameter_nm_at_r²SCAN's_lattice": 0.65, "series": ["The wires of WC (WC type) along [10-10]"], "about": "The ballistic conductance counts the channels that are open along the current, with the atoms at rest. It's the most that this perfect periodic structure could pass, with ideal contacts, and isn't a resistivity: a real line conducts far less once it's longer than a mean free path, and roughness can scatter its surface's states most.", "method": "Plane-wave PAW DFT in VASP, in r²SCAN, PBEsol, RPBE and PBEsol+SOC, at 450 eV, with the datasets C and W_sv, about 11 Å of vacuum and no dipole correction. The structure is r²SCAN's, and in PBEsol and RPBE it's scaled evenly to that method's own bulk volume, without being relaxed again. PBEsol+SOC adds spin–orbit coupling to PBEsol's converged potential, without further self-consistency. The self-consistent run, which gives the work function, has a Gaussian smearing of 0.06 eV, and k-points that span 60 Å or more. In its fixed potential we took the bands and their slopes at 42 k-points in r²SCAN, on a mesh that is 3 times as fine near the Fermi level. Our own script then continued each level linearly across its cell of that mesh, found the chemical potential at 300 K, and averaged the number of open channels over the electrons' energies. The bulk's values are calculated likewise, along the same direction. The nominal diameter and cross-section are those of a cylinder that holds the conductor's atoms at the bulk's mean volume for an atom. The excess energy is at 0 K, over as much of the bulk crystal as its atoms make. 1 fΩ m² is 10⁻¹⁵ Ω m², and one quantum is 77.5 µS.", "structure_found_by": "Of the round cuts of about this diameter through the crystal, we took the one that breaks the fewest bonds for its girth and keeps near the formula, by a count of bonds and not by DFT. It keeps r²SCAN's bulk lattice along its axis, in the shortest repeat. PBEsol relaxed all its atoms, both as cut and from a shaken start with no symmetry. The shaken one ended no lower, to within 6 meV, so r²SCAN then relaxed the other. Longer repeats and other packings weren't searched, so it needn't be the lowest form, and a real wire might reconstruct or break up. r²SCAN's relaxation has 0.1 eV of smearing, and k-points that span 40 Å or more. With those it also tried a start with parallel moments and one with mixed signs. The cell is 0.058 eV lower with moments, so it was relaxed again with them, and the other methods start from those. Each method's final run also started from larger moments, whose state is taken, with no further relaxation, if it's over 3 meV lower. r²SCAN was also searched again with its final run's settings, from parallel and mixed moments, and the lowest settled state is taken if it's over 3 meV lower, in that method alone and with no further relaxation. Another magnetic order may be lower still.", "tests": "Our sums gave free electrons' exact conductance within 1% in one, two and three dimensions, but they can miscount at a node or a small gap, usually upwards, unless the mesh there is very fine. Several metals' bulk conductances are within about 1% of those that a second code, our DFT code, gave by another method, and CoSi's and CuAl2's within 3%. A finer mesh moved most tested bulks' by at most about 1%. In six wires, of Cu, Ru, Mo, NiAl, CoSi and NbAs, a cutoff of 600 eV, 5 Å more vacuum or denser k-points in the self-consistent run moved r²SCAN's conductance by at most 1.3%, its excess energy by 0.2% and its work function by 0.09 eV (2%). Two other settings matter more. ", "lab_check": "The conductance hasn't been checked against measurements. The work functions missed our check, on 24 clean faces of ten elements, in films of 1.5 nm or more, against Derry, Kern and Worth's recommended values (as arXiv:1902.07811 quotes them). On average r²SCAN's were 0.28 eV (5.9%) off, PBEsol's 0.20 eV (4.2%) and RPBE's 0.41 eV (8.7%), mostly too low, where our mark was 5%. Their changes between faces were 38 to 43% off, against a mark of 35%, though about 89% had the right sign.", "doubts": ["Some of these results are doubtful; see the notes after them."], "results": {"r²SCAN": {"ballistic_conductance_along": {"[10-10]": {"in_quanta_of_2e2_over_h": 0.0023, "per_area_of_the_cross_section_per_fOhm_m2": 0.0005, "the_bulk's_per_fOhm_m2": 0.264, "over_the_bulk's": 0.002, "quanta_with_the_chemical_potential_shifted_by_eV": {"-0.2": 1.13, "-0.1": 0.0468, "+0.1": 0.0591, "+0.2": 1.11}, "conductivity_over_the_bulk's_if_all_states_had_one_lifetime": 0.0005}}, "gap_eV": 0.38, "density_of_states_at_the_chemical_potential_per_eV_and_atom_of_the_conductor": 0.0013, "the_bulk's_density_of_states": 0.135, "work_function_eV": 4.38, "excess_energy_eV_per_atom": 1.667, "excess_energy_per_nominal_surface_J_m2": 4.15, "moments_in_the_atoms'_spheres_muB": {"least": -0.18, "most": 0.18, "sum": 0.0}}, "PBEsol": {"lengths_scaled_by": 0.9952, "ballistic_conductance_along": {"[10-10]": {"in_quanta_of_2e2_over_h": 0.0242, "per_area_of_the_cross_section_per_fOhm_m2": 0.0057, "the_bulk's_per_fOhm_m2": 0.303, "over_the_bulk's": 0.0189, "quanta_with_the_chemical_potential_shifted_by_eV": {"-0.2": 2.42, "-0.1": 0.452, "+0.1": 0.458, "+0.2": 1.95}, "conductivity_over_the_bulk's_if_all_states_had_one_lifetime": 0.0056}}, "gap_eV": 0.26, "density_of_states_at_the_chemical_potential_per_eV_and_atom_of_the_conductor": 0.0097, "the_bulk's_density_of_states": 0.15, "work_function_eV": 4.46, "excess_energy_eV_per_atom": 1.752, "excess_energy_per_nominal_surface_J_m2": 4.4, "moments_in_the_atoms'_spheres_muB": "none"}, "RPBE": {"lengths_scaled_by": 1.0065, "ballistic_conductance_along": {"[10-10]": {"in_quanta_of_2e2_over_h": 0.022, "per_area_of_the_cross_section_per_fOhm_m2": 0.0051, "the_bulk's_per_fOhm_m2": 0.275, "over_the_bulk's": 0.0185, "quanta_with_the_chemical_potential_shifted_by_eV": {"-0.2": 2.39, "-0.1": 0.417, "+0.1": 0.428, "+0.2": 1.92}, "conductivity_over_the_bulk's_if_all_states_had_one_lifetime": 0.0055}}, "gap_eV": 0.27, "density_of_states_at_the_chemical_potential_per_eV_and_atom_of_the_conductor": 0.0094, "the_bulk's_density_of_states": 0.151, "work_function_eV": 4.28, "excess_energy_eV_per_atom": 1.478, "excess_energy_per_nominal_surface_J_m2": 3.63, "moments_in_the_atoms'_spheres_muB": {"least": -0.07, "most": 0.07, "sum": 0.0}}, "PBEsol+SOC": {"lengths_scaled_by": 0.9952, "ballistic_conductance_along": {"[10-10]": {"in_quanta_of_2e2_over_h": 0.0293, "per_area_of_the_cross_section_per_fOhm_m2": 0.0069, "the_bulk's_per_fOhm_m2": 0.298, "over_the_bulk's": 0.0232, "quanta_with_the_chemical_potential_shifted_by_eV": {"-0.2": 1.76, "-0.1": 0.443, "+0.1": 0.595, "+0.2": 1.83}, "conductivity_over_the_bulk's_if_all_states_had_one_lifetime": 0.0062}}, "gap_eV": 0.25, "density_of_states_at_the_chemical_potential_per_eV_and_atom_of_the_conductor": 0.0142, "the_bulk's_density_of_states": 0.156}}, "agreement_on_the_conductance_per_area": {"[10-10]": {"range_across_methods_as_percent_of_their_mean": 140, "it_is": "below the bulk's in every method"}}, "inside_the_wire": {"about": "In r²SCAN.", "a_bond_joins_atoms_of_the_ideal_cut_within_A": 2.64, "percent_of_the_bulk's_bonds_lost": 33, "mean_change_in_a_bond's_length_percent": -3.8, "widest_distance_across_between_nuclei_A": 5.6, "percent_of_atoms_that_lost_a_bond": 88}, "structure_in_r²SCAN": {"repeat_A": [[5.0513, 0.0, 0.0]], "currents'_directions": {"[10-10]": [1.0, 0.0, 0.0]}, "atoms_A": [["C", 3.317, 4.225, 6.488], ["C", 0.791, 4.225, 8.147], ["W", 0.021, 2.779, 6.639], ["W", 2.547, 2.778, 7.997], ["W", 0.021, 5.672, 6.639], ["W", 2.547, 5.671, 7.997], ["C", 0.846, 4.225, 5.315], ["W", 2.398, 2.835, 5.28], ["C", 3.372, 4.225, 9.32], ["W", 2.397, 5.615, 5.28], ["C", 3.498, 1.613, 6.318], ["W", -0.128, 2.835, 9.356], ["C", 0.972, 1.613, 8.318], ["W", -0.128, 5.615, 9.356], ["C", 3.498, 6.837, 6.318], ["C", 0.972, 6.837, 8.318]], "their_moments_muB": [0.01, -0.01, -0.01, 0.01, -0.01, 0.01, 0.01, -0.18, -0.01, -0.18, -0.03, 0.18, 0.03, 0.18, -0.03, 0.03]}, "notes_on_the_results": {"doubts": ["It has moments in r²SCAN, unlike the bulk in these runs. r²SCAN tends to overestimate a metal's moments, so they may be too large or spurious.", "The methods differ by over half on the largest moment, which is part of their spread.", "In r²SCAN, PBEsol, RPBE and PBEsol+SOC it has a gap, so only thermal carriers conduct, and their number is very unsure, as these functionals usually underestimate gaps. The work function is then counted from within that gap."]}, "run_times": ["r²SCAN relaxation of a bulk crystal, in VASP, 2 runs (2 atoms): 16 to 41 s each on 16 vCPUs (AMD EPYC, Intel Xeon).", "r²SCAN bands of a bulk crystal, in VASP (2 atoms): 1,062 s on 16 vCPUs (AMD EPYC).", "PBEsol relaxation of a bulk crystal, in VASP, 2 runs (2 atoms): 11 to 50 s each on 16 vCPUs (AMD EPYC, Intel Xeon).", "PBEsol bands of a bulk crystal, in VASP (2 atoms): 257 s on 16 vCPUs (AMD EPYC).", "RPBE relaxation of a bulk crystal, in VASP, 2 runs (2 atoms): 10 to 38 s each on 16 vCPUs (AMD EPYC, Intel Xeon).", "RPBE bands of a bulk crystal, in VASP (2 atoms): 310 s on 16 vCPUs (AMD EPYC).", "PBEsol bands with spin–orbit coupling of a bulk crystal, in VASP (2 atoms): 1,563 s on 16 vCPUs (AMD EPYC).", "PBEsol relaxation of a wire, in VASP, 2 runs (16 atoms): 160 to 175 s each on 32 vCPUs (AMD EPYC, Intel Xeon).", "r²SCAN relaxation of a wire, in VASP, 2 runs (16 atoms): 297 to 315 s each on 32 vCPUs (Intel Xeon).", "r²SCAN single point of a wire, in VASP, 5 runs (16 atoms): 180 to 1,748 s each on 32 vCPUs (AMD EPYC, Intel Xeon).", "r²SCAN bands of a wire, in VASP (16 atoms): 978 s on 32 vCPUs (AMD EPYC).", "r²SCAN single point of a bulk crystal, in VASP (2 atoms): 114 s on 16 vCPUs (AMD EPYC).", "PBEsol bands of a wire, in VASP (16 atoms): 593 s on 32 vCPUs (AMD EPYC).", "PBEsol single point of a wire, in VASP (16 atoms): 74 s on 32 vCPUs (Intel Xeon).", "PBEsol single point of a bulk crystal, in VASP (2 atoms): 26 s on 16 vCPUs (Intel Xeon).", "RPBE bands of a wire, in VASP (16 atoms): 875 s on 32 vCPUs (Intel Xeon).", "RPBE single point of a wire, in VASP (16 atoms): 85 s on 32 vCPUs (Intel Xeon).", "RPBE single point of a bulk crystal, in VASP (2 atoms): 47 s on 16 vCPUs (AMD EPYC).", "PBEsol bands with spin–orbit coupling of a wire, in VASP (16 atoms): 1,256 s on 32 vCPUs (AMD EPYC)."]}